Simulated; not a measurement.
{"formula": "C12H12F12", "space_group": "P-1", "property": "electric field gradients and quadrupole couplings", "method": {"name": "r²SCAN+rVV10", "program": "dft", "known_error": "In our tests on 74 crystals, 83 quadrupole couplings of various elements lay typically 10% from the measured ones, and within 25% four times in five, though small ones can be far off."}, "notes": ["The gradients are for atoms at rest. Vzz is the tensor's principal value of largest size. A coupling is the size of eQVzz/h, for the isotope's tabulated quadrupole moment Q (Stone, IAEA, INDC(NDS)-0833, 2021). A site's number counts its element's sites in the structure's order.", "Our tests had no ²H. Where water or a CH₃, NH₃ or NH₄ group turns, a measured coupling is an average, and can be far smaller.", "The remaining notes are on the crystal's structure and ground state.", "In a crystal of molecules, the gap in r²SCAN+rVV10 was typically 35 to 45% narrower than by G₀W₀ in our tests."], "caution": "Some of these results are doubtful; see the notes after them.", "structure": {"cell": {"a": 6.142, "b": 6.43, "c": 8.797, "alpha": 71.19, "beta": 82.19, "gamma": 88.85}, "sites": [["C", "2i", 0.0604, 0.3869, 0.1615], ["C", "2i", 0.0768, 0.6378, 0.089], ["C", "2i", 0.1179, 0.7082, 0.9037], ["C", "2i", 0.2307, 0.6699, 0.3367], ["C", "2i", 0.2572, 0.7305, 0.1519], ["C", "2i", 0.3828, 0.7951, 0.4026], ["H", "2i", 0.0238, 0.3351, 0.2935], ["H", "2i", 0.0773, 0.292, 0.8735], ["H", "2i", 0.1222, 0.8869, 0.8519], ["H", "2i", 0.2191, 0.3191, 0.1316], ["H", "2i", 0.2786, 0.6508, 0.8659], ["H", "2i", 0.2591, 0.4948, 0.3893], ["F", "2i", 0.0188, 0.7134, 0.3916], ["F", "2i", 0.2704, 0.9547, 0.0848], ["F", "2i", 0.3203, 1.0011, 0.3828], ["F", "2i", 0.3775, 0.6928, 0.5636], ["F", "2i", 0.4086, 0.1999, 0.6658], ["F", "2i", 0.458, 0.6548, 0.1067]], "relaxed_in": "r²SCAN+rVV10", "starting_structure": "a measured one from the Crystallography Open Database"}, "values": {"sites": {"C1": {"Vzz_1e21_V_per_m2": -0.74, "asymmetry": 0.99}, "C2": {"Vzz_1e21_V_per_m2": 1.07, "asymmetry": 0.26}, "C3": {"Vzz_1e21_V_per_m2": -0.88, "asymmetry": 0.95}, "C4": {"Vzz_1e21_V_per_m2": 5.04, "asymmetry": 0.38}, "C5": {"Vzz_1e21_V_per_m2": -5.06, "asymmetry": 0.69}, "C6": {"Vzz_1e21_V_per_m2": -3.9, "asymmetry": 0.04}, "H1": {"Vzz_1e21_V_per_m2": 2.76, "asymmetry": 0.04, "Vzz_axis": "towards a neighbouring C", "isotope": "2H", "quadrupole_coupling_size_MHz": 0.191, "highest_NQR_line_MHz": 0.145}, "H2": {"Vzz_1e21_V_per_m2": 2.63, "asymmetry": 0.03, "Vzz_axis": "towards a neighbouring C", "isotope": "2H", "quadrupole_coupling_size_MHz": 0.182, "highest_NQR_line_MHz": 0.138}, "H3": {"Vzz_1e21_V_per_m2": 2.78, "asymmetry": 0.03, "Vzz_axis": "towards a neighbouring C", "isotope": "2H", "quadrupole_coupling_size_MHz": 0.192, "highest_NQR_line_MHz": 0.145}, "H4": {"Vzz_1e21_V_per_m2": 2.69, "asymmetry": 0.02, "Vzz_axis": "towards a neighbouring C", "isotope": "2H", "quadrupole_coupling_size_MHz": 0.186, "highest_NQR_line_MHz": 0.14}, "H5": {"Vzz_1e21_V_per_m2": 2.71, "asymmetry": 0.03, "Vzz_axis": "towards a neighbouring C", "isotope": "2H", "quadrupole_coupling_size_MHz": 0.187, "highest_NQR_line_MHz": 0.142}, "H6": {"Vzz_1e21_V_per_m2": 2.58, "asymmetry": 0.04, "Vzz_axis": "towards a neighbouring C", "isotope": "2H", "quadrupole_coupling_size_MHz": 0.178, "highest_NQR_line_MHz": 0.136}, "F1": {"Vzz_1e21_V_per_m2": 29.7, "asymmetry": 0.03}, "F2": {"Vzz_1e21_V_per_m2": 27.3, "asymmetry": 0.09}, "F3": {"Vzz_1e21_V_per_m2": 27.6, "asymmetry": 0.03}, "F4": {"Vzz_1e21_V_per_m2": 27.2, "asymmetry": 0.06}, "F5": {"Vzz_1e21_V_per_m2": 27.5, "asymmetry": 0.04}, "F6": {"Vzz_1e21_V_per_m2": 27.6, "asymmetry": 0.08}}}, "ground_state": {"method": "r²SCAN+rVV10", "program": "dft", "energy_above_hull_meV_per_atom": 225, "magnetic_order": "none"}, "notes_on_the_results": {"notes": ["Where the asymmetry is near 1, Vzz's sign and axis say little.", "The remaining notes are on the crystal's structure and ground state.", "Its volume ends 11% smaller than in the measured structure from which it began. The calculation leaves out thermal and zero-point expansion."]}, "run_times": {"this_property": ["r²SCAN+rVV10 single point with electric field gradients (36 atoms, 120 k-points): 16 s on 16 vCPUs (AMD EPYC)."]}}